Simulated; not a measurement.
{"formula": "Ag2MgSnSe4", "space_group": "I-42m", "property": "second-order optical susceptibility", "method": {"name": "r²SCAN perturbation theory to third order, for the electrons at low frequency with the ions held, on the structure from r²SCAN+rVV10", "program": "The DFT code, with our own scripts for the figures over directions", "known_error": "The error of these figures isn't known, since our tests against measurement counted no such run."}, "notes": ["The response has local fields but no excitons, and keeps r²SCAN's own gap, which is about 0.5 eV on its k-mesh, though a mesh can miss the band edges.", "A direction in square brackets is a lattice vector's.", "The values leave out spin–orbit coupling.", "The remaining notes are on the crystal's structure and ground state.", "r²SCAN+rVV10 puts Cu's and Ag's filled d levels too high, so such a compound's gap is typically 0.6 to 1.1 eV too narrow, and can close."], "caution": "Some of these results are doubtful; see the notes after them.", "structure": {"cell": {"a": 5.906, "c": 12.373}, "sites": [["Ag", "4d", 0, 0.5, 0.25], ["Mg", "2a", 0, 0, 0], ["Sn", "2b", 0, 0, 0.5], ["Se", "8i", 0.2475, 0.2475, 0.3788]], "relaxed_in": "r²SCAN+rVV10", "starting_structure": "a calculated one, made by putting other elements into a structure from the Materials Project or the Crystallography Open Database and relaxing it with the learned potential PET-OMat"}, "values": {"powder_d_pm_per_V": null, "largest_d_with_pump_and_harmonic_polarised_alike_pm_per_V": null}, "ground_state": {"method": "r²SCAN+rVV10", "program": "dft", "energy_above_hull_meV_per_atom": 32, "magnetic_order": "none"}, "notes_on_the_results": {"notes": ["This run failed a check, so its figures are only in these notes, as calculated, and aren't given as values. In r²SCAN+rVV10 the least direct gap is only 0.44 eV, under our limit of 0.7 eV, below which a response of third order depends strongly on the gap, and may not be converged.", "d = χ⁽²⁾/2 in pm/V, with x, y and z along a, b and c: d₁₄ = −28.7, and symmetry gives the rest.", "Kurtz and Perry's root mean square over orientations, as for a powder, is 24.2 pm/V. With the pump and its harmonic polarised alike, d reaches 33.1 pm/V, along [221].", "The electrons' refractive index at low frequency is 2.723 for light polarised across c and 2.820 along it. Miller's ratio, the powder's d over the cube of the mean susceptibility of 6.60, is 0.084 pm/V. The run bounds its own numerical error at 0.01 pm/V in an entry of d.", "The remaining notes are on the crystal's structure and ground state.", "Another structure of this formula, one from Alexandria in space group I-4, lies 13 meV per atom below the crystal."]}, "run_times": {"this_property": ["r²SCAN DFPT Raman tensors and χ⁽²⁾ with their ground state (8 atoms, 4×4×4 k-mesh, 7×7×7 k-mesh for the density and further k-points of its own for the field's response): 12 min on 16 vCPUs (AMD EPYC)."]}}